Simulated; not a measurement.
{"series": "Core levels after a step on bare Pt(111): MH₄ dissociates at its bond to H", "what_changes": "the central atom M", "about": "These values are gathered from the members' own records, and the series may have further members that aren't given here. A pair of members is compared in the methods that have both. The methods disagree on it if two put it in opposite orders, each by more than any stated margin, and it's otherwise too close to tell if one is within that margin. Signs are counted likewise. A percentage is null where the mean size is within the margin. Agreement between methods doesn't show that they're right.", "quantities": [{"quantity": "shift from the substrate's own line, of a surface atom that the species has changed, in eV", "methods_and_checks": ["Plane-wave PAW DFT in VASP 6.6.1, as the difference of total energies with and without a core hole, corrected on a surface for the hole's periodic images. Each functional takes the same structure, which r²SCAN+rVV10 in our DFT code relaxed, mostly from a learned potential's proposal. Each element's binding energies are tied to one measured line, so the functionals' agreement on their size shows little, and it's their changes between members that test them. The runs have a frozen core, and on our test molecules r²SCAN's 2p shifts of Al, Si, P and S were on average 6 to 7% larger than all-electron PySCF's, by up to 0.6 eV, and some metals' were off by as large a share or more. A small shift whose initial- and final-state parts nearly cancel can be off by a larger one. A member with unlike atoms of an element gives the sort that its note names. Unless the quantity names an element, that atom can be of another element from one member to the next, as the one that binds comes first. Outside metals each face has its own zero, its vacuum level, so a change of binding energy between faces includes that of their potentials, and spectra wouldn't show it as it stands. Members can differ in their site and coverage, and their own records have the known errors."], "members": [{"member": "Ge", "note": "4f7/2 of surface Pt bonded to 9 Pt, and to Ge of the species; its own record has a doubt; its sort is unchecked against measurements", "r²SCAN": 0.34, "RPBE": 0.27, "PBEsol": 0.22}, {"member": "Si", "note": "4f7/2 of surface Pt bonded to 9 Pt, and to Si of the species; its own record has a doubt; its sort is unchecked against measurements", "r²SCAN": 0.43, "RPBE": 0.35, "PBEsol": 0.3}], "agreement": {"margin": 0.1, "all methods": {"on_each_member's_sign": {"agree": 2, "disagree": 0}, "on_each_pair's_order": {"agree": 0, "disagree": 0, "too_close_to_tell": 1}}, "RPBE against r²SCAN": {"on_each_member's_sign": {"agree": 2, "disagree": 0}, "on_each_pair's_order": {"agree": 0, "disagree": 0, "too_close_to_tell": 1}, "mean_difference": -0.075, "mean_absolute_difference_as_percent_of_the_mean_size": 19.5, "mean_absolute_difference_in_changes_between_members_as_percent_of_their_mean_size": null}, "PBEsol against r²SCAN": {"on_each_member's_sign": {"agree": 2, "disagree": 0}, "on_each_pair's_order": {"agree": 0, "disagree": 0, "too_close_to_tell": 1}, "mean_difference": -0.125, "mean_absolute_difference_as_percent_of_the_mean_size": 32.5, "mean_absolute_difference_in_changes_between_members_as_percent_of_their_mean_size": null}}}]}